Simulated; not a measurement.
{"formula": "CdCO3", "space_group": "R-3c", "property": "the elastic constants, and the bulk, shear and Young's moduli", "method": {"name": "small strains, starting from the crystal as relaxed in revPBE", "program": "our DFT code", "run_in": "revPBE", "as_run": ["Our DFT code strained the relaxed crystal, in revPBE."], "by_quantity": ["bulk modulus: revPBE, Hill's mean"], "in_general": "The cell is strained slightly along each independent direction, its atoms are relaxed, and the elastic constants are read from the stresses, in the ground state's own method and magnetic order. The moduli are Hill's means for a dense polycrystal at 0 K. They say how a perfect crystal gives at first, and nothing of when it yields or breaks. Our DFT code, VASP or ABINIT gives the forces and stresses, and our own scripts fit the constants to them. Outside our DFT code they also relax the atoms, and they correct VASP's stress for its cutoff."}, "notes": ["Our DFT code strained the relaxed crystal, in revPBE."], "values": {"bulk_modulus_in_GPa": 79, "shear_modulus_in_GPa": 29, "Young's_modulus_in_GPa": 77}, "structure": {"cell": {"a": 5.034, "c": 16.988}, "sites": [["Cd", "6b", 0, 0, 0], ["C", "6a", 0, 0, 0.25], ["O", "18e", 0.2583, 0, 0.25]], "relaxed_in": "revPBE", "starting_structure": "a measured one from the Crystallography Open Database"}, "notes_on_the_results": {"notes": ["Elastic constants in GPa (atoms relaxed under strains of about 1%, x along a and y in the plane of a and b): C₁₁ = 145, C₁₂ = 73.4, C₁₃ = 55.2, C₃₃ = 86.9, C₄₄ = 24.8, C₁₄ = 5.0.", "A polycrystal, by Hill's mean: bulk modulus 78.9 GPa, shear modulus 28.9 GPa, Young's modulus 77.3 GPa, Poisson's ratio 0.34."]}, "run_times": {"this_calculation": ["Our DFT code, revPBE relaxation in a fixed cell for the elastic constants, 4 runs (10 atoms, 196 k-points): from 17 s (4 steps) to 27 s (5 steps) on 4 vCPUs (AMD EPYC), summing to 82 s."]}}